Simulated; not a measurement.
{"formula": "MnCrNbO6", "space_group": "P4_2nm", "property": "band gap and magnetic moments under pressure", "method": {"name": "r²SCAN+U (U = 1.7 eV on Mn and 1 eV on Cr), from cells of slightly less and more volume with the shape and atoms relaxed, at 0 K", "program": "dft", "known_error": "In our tests of r²SCAN on nine mostly stiff crystals without moments, the gap's dE/d ln V was on average 1.0 eV from the measured one and its dE/dP 7 meV per GPa, though a soft crystal's error per GPa can be many times that, and those tests say nothing of a magnet's slopes."}, "notes": ["The remaining notes are on the crystal's structure and ground state.", "In our tests on oxides, the gap in r²SCAN with a U missed measured ones by 0.5 eV on average, and was about as often too wide as too narrow.", "r²SCAN+U can choose the wrong magnetic order, or give one to a crystal that really has none."], "caution": "Some of these results are doubtful; see the notes after them.", "values": {"gap_slope_with_pressure_meV_per_GPa": 11.0, "gap_slope_with_log_volume_eV": -2.54, "least_direct_gap_slope_with_log_volume_eV": null, "log_moment_slope_with_log_volume": 0.44, "hydrostatic_bulk_modulus_GPa": 230}, "structure": {"cell": {"a": 4.575, "c": 8.883}, "sites": [["Mn", "2a", 0, 0, 0], ["Cr", "2a", 0, 0, 0.3325], ["Nb", "2a", 0, 0, 0.6636], ["O", "4c", 0.1903, 0.1903, 0.1621], ["O", "4c", 0.1929, 0.1929, 0.8381], ["O", "4c", 0.2043, 0.2043, 0.5026]], "relaxed_in": "r²SCAN+U (U = 1.7 eV on Mn and 1 eV on Cr)", "starting_structure": "a calculated one from the Alexandria database"}, "ground_state": {"method": "r²SCAN+U", "program": "dft", "energy_above_hull_meV_per_atom": 10, "band_gap_eV": 1.25, "magnetic_order": "antiferromagnetic"}, "notes_on_the_results": {"notes": ["With 2% less and more volume (steps of 0.02 in ln V), and the shape and atoms relaxed, in the same magnetic order, the pressure changes by +4.83 and −4.37 GPa, which is a bulk modulus of 230 GPa. Each 1% of volume changes a by 0.38% and c by 0.24%.", "The r²SCAN+U gap changes by +48 meV when squeezed and by −54 meV when stretched, so dE/d ln V is −2.54 eV and dE/dP is 11.0 meV per GPa.", "The least direct gap changes by +47 meV when squeezed and by −70 meV when stretched. Those make no single slope. The squeezed side alone gives a dE/d ln V of −2.33 eV and the stretched side −3.51, and neither counts as a result.", "The integral of the spin density's size, which is 0.70 μB per atom, changes by −0.86% when squeezed and by +0.91% when stretched, so d ln m/d ln V is 0.44."]}, "run_times": {"this_property": ["r²SCAN+U relaxation in a fixed cell, 5 runs (36 atoms, 147 k-points, spin-polarised): from 34 s (1 step) to 63 s (5 steps) on 16 vCPUs (AMD EPYC), summing to 4.2 min.", "r²SCAN+U single point with band energies, 3 runs (36 atoms, 147 k-points, bands at 33 k-points, spin-polarised): 31 to 84 s each on 16 vCPUs, summing to 2.6 min.", "Together these used 1.8 vCPU-hours."]}}